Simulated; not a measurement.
{"formula": "KBi4F13", "space_group": "I-4", "property": "spin–orbit splittings at the band edges", "method": {"name": "r²SCAN with spin–orbit coupling", "program": "dft", "known_error": "In our tests on 11 semiconductors with no atom heavier than tellurium, r²SCAN's split-off energies were typically 5% under the measured ones (in Carrier and Wei, arXiv:cond-mat/0403409), while its gaps are usually too narrow, and its spin splittings have had only one test against measurement (Sakano et al., arXiv:1205.3005)."}, "notes": ["The bands, and so the gap, were made self-consistent with spin–orbit coupling, with no atom moved.", "Coordinates of k are in the reciprocal axes of the conventional cell.", "The remaining notes are on the crystal's structure and ground state.", "Without spin–orbit coupling, the gap in r²SCAN of a compound of Pb, Bi or Po can be far wider than the real one, as it is in PbTe and Bi₂Te₃.", "With spin–orbit coupling a gap in r²SCAN is usually too narrow, so it needn't be nearer the real one than the gap without."], "structure": {"cell": {"a": 9.131, "c": 6.227}, "sites": [["K", "2a", 0, 0, 0], ["Bi", "8g", 0.0552, 0.2998, 0.5072], ["F", "2c", 0, 0.5, 0.25], ["F", "8g", 0.0636, 0.3579, 0.893], ["F", "8g", 0.0879, 0.8561, 0.6723], ["F", "8g", 0.118, 0.7664, 0.2759]], "relaxed_in": "r²SCAN", "starting_structure": "a guess, made by putting other elements into another crystal's structure, and relaxing or resizing it with learned potentials"}, "values": {"r²SCAN_gap_without_the_coupling_eV": 5.72, "r²SCAN_gap_with_the_coupling_eV": 4.92, "valence_top_at": "near k = (0.46, 0.46, 0)", "conduction_bottom_at": "near k = (0.08, 0.08, 0.58)", "valence_spin_splitting_meV": 3, "valence_spin_splitting_coefficient_α_eV_Å": "under 0.05", "conduction_spin_splitting_meV": 22}, "ground_state": {"method": "r²SCAN", "program": "dft", "energy_above_hull_meV_per_atom": 0, "magnetic_order": "none"}, "notes_on_the_results": {"notes": ["Without the coupling, neither edge is a threefold level that lies clear of the other bands, so no split-off energy is given.", "Spins at the valence edge: the band's two branches lie 2.8 meV apart. The edge lies 0.041 Å⁻¹ from the zone-boundary point k = (0.5, 0.5, 0), where time reversal makes them meet, and under 1 meV higher than the band there. Near that point they have no splitting that is linear in k, or one with a coefficient under 0.05 eV Å. The fit gives about 0.035, which is too small to be resolved here.", "Spins at the conduction edge: the band's two branches lie 22 meV apart. The edge is a valley away from the k-points at which time reversal makes them meet, so it has no linear coefficient. Of such points the band comes nearest to the edge at the zone-boundary point k = (0.5, 0, 0.5), 49 meV higher, near which its branches part by 2αk, with α of 0.29 eV Å roughly along [0 3 −2], 0.17 roughly along [1 1 3], and 0.08 at right angles to both."]}, "run_times": {"this_property": ["r²SCAN+SOC single point with band energies (18 atoms, 32 k-points, with a search for the band edges over many further k-points): 2.1 min on 16 vCPUs (Intel Xeon)."]}}